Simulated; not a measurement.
{"formula": "Ba2ZnSb2", "space_group": "Ibam", "property": "point defect", "of": {"defect": "Li on Zn's site"}, "method": {"name": "DD-RSH-CAM supercell at one k-point, with the atoms held where r²SCAN+rVV10 left them after a search in PBEsol, and corrected for its size", "program": "VASP 6.6.1, with our DFT code for the band gap and the permittivities, and pydefect 0.10.1 for the correction", "known_error": "Four deep acceptors' levels were 0.4 to 1.2 eV deeper than measured."}, "notes": ["Charges from +1 to −1 were calculated, in a supercell of 50 atoms whose images lie 13.1 Å apart. There, at one mean-value k-point, away from Γ, VASP relaxed seven defect structures with PBEsol, and then, with r²SCAN+rVV10, the best at each charge that the defect held. A relaxation stops, often at its first step in the second functional, once it is predicted to gain under 4 meV more in the first or 8 meV in the second, and that gain is counted. One that runs out of steps may have up to 50 meV left. The size correction (after Kumagai and Oba) uses a static permittivity of 16 to 23 by axis.", "Only the nearest neighbours are listed, so longer bonds may be left out.", "A shallow level's depth isn't the hybrid's own, since the model takes its mass and permittivity from the study in r²SCAN.", "The remaining notes are on the crystal's structure and ground state.", "Without spin–orbit coupling, a narrow gap in r²SCAN+rVV10 of a compound of Sb, Te, Hg or Tl can be too wide as well as too narrow.", "With spin–orbit coupling a gap in r²SCAN+rVV10 is usually too narrow, so it needn't be nearer the real one than the gap without."], "caution": "Some of these results are doubtful; see the notes after them.", "values": {"host_band_gap_eV": 0.87, "stable_charges": [0, -1], "transition_levels": [{"charges": "0/-1", "above_valence_band_eV": 0.02, "below_conduction_band_eV": 0.85, "kind": "shallow acceptor"}]}, "structure": {"cell": {"a": 7.197, "b": 14.161, "c": 6.966}, "sites": [["Ba", "8j", 0.2038, 0.3632, 0], ["Zn", "4a", 0, 0, 0.25], ["Sb", "8j", 0.2054, 0.1104, 0]], "relaxed_in": "r²SCAN+rVV10", "starting_structure": "a measured one from the Crystallography Open Database"}, "ground_state": {"method": "r²SCAN+rVV10", "program": "our DFT code", "energy_above_hull_meV_per_atom": 0, "magnetic_order": "none"}, "notes_on_the_results": {"notes": ["VASP then ran DD-RSH-CAM on two of the defect's structures and on the perfect cell, with the atoms held. Those are the states that were stable in r²SCAN or might become so, and the hybrid hasn't tested any other charge. The valence-band top is the perfect cell's highest level, moved by r²SCAN's step from its k-point to the true top, and the gap of 0.9 eV is DD-RSH-CAM's by our DFT code. These values leave out spin–orbit coupling, which narrows the ground state's gap by 0.20 eV. DD-RSH-CAM's share of exact exchange falls from 100% at short range to 10% at long range, which is the inverse of the crystal's electronic permittivity, and is half way between at 0.4 Å.", "As the Fermi level rises through the gap, the defect's charge goes from 0 to −1. (0/−1) is shallow: no deeper state of its hole was found, and a hydrogen-like model with a calculated band mass of 0.47 free-electron masses binds it by roughly 0.019 eV. No positive state was found to be stable in the gap.", "Counting from the valence-band top, the study from r²SCAN+rVV10's energies, in HSE06's gap of 0.8 eV, has (0/−1) shallow, about 0.019 eV from the valence-band top by a hydrogen-like model.", "At a charge of −1, it has 4 Sb at 2.86 Å, 4 Ba at 3.34 Å and 2 Zn at 3.43 Å, where Zn had 4 Sb at 2.77 Å, 4 Ba at 3.37 Å and 2 Zn at 3.48 Å.", "In DD-RSH-CAM some of the charge is in a band at a charge of 0, so that state is left out.", "These further numbers aren't settled. A state at a charge of 0 isn't counted, since some of the charge is in a band. If it is counted, then by DD-RSH-CAM's own states, at 0 and −1, (0/−1) lies 0.13 eV above the valence-band top. The energy of so spread a hole depends on the cell. At its one k-point, the perfect crystal's highest filled level lies 0.14 eV below the valence-band top, and the hole gains up to 0.15 eV by exchange with itself."]}, "run_times": {"this_property": ["Our DFT code, r²SCAN DFPT permittivity and Born charges with their ground state (10 atoms, 128 k-points, further k-points of its own for the field's response): 93 s on 16 vCPUs (AMD EPYC).", "Our DFT code, RPA@r²SCAN dielectric matrix at one q-point with its ground state (10 atoms, 4 k-points, 1,481 empty bands, 150 eV screening cutoff): 42 s on 16 vCPUs (AMD EPYC).", "Our DFT code, DD-RSH-CAM single point (10 atoms, 48 k-points): 2.7 min on 16 vCPUs (AMD EPYC).", "Our DFT code, DD-RSH-CAM's screened stand-in single point with band energies (10 atoms, 48 k-points, bands at 2 k-points): 3.1 min on 16 vCPUs (AMD EPYC).", "Our DFT code, r²SCAN single point, 2 runs (10 atoms): 12 s (32 k-points) and 15 s (128 k-points) on 4 vCPUs (AMD EPYC).", "Our DFT code, r²SCAN single point with band energies (10 atoms, 72 k-points, bands at 80 k-points): 10 s on 16 vCPUs (AMD EPYC).", "Our DFT code, r²SCAN single point with band energies, 2 runs (10 atoms): 9 s (48 k-points, bands at 4 k-points) and 18 s (72 k-points, bands at 22 k-points) on 4 vCPUs.", "Our DFT code, HSE06 single point with band energies (10 atoms, 48 k-points, bands at 2 k-points): 3.6 min on 16 vCPUs (AMD EPYC).", "Our DFT code, r²SCAN DFPT Γ-point phonons, permittivity and Born charges with their ground state (10 atoms, 128 k-points, further k-points of its own for the field's response): 8.3 min on 4 vCPUs (Intel Xeon 6975P-C).", "pydefect, finite-size charge corrections, 7 runs: 2 to 3 s each on 4 vCPUs, summing to 20 s.", "Its runs, timed or not, include those on the perfect crystal, and the semilocal search for the defect's structures."]}}